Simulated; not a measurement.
{"formula": "Y3Au3Sb4", "space_group": "I-43d", "property": "point defect", "of": {"defect": "Ni on Y's site"}, "method": {"name": "r²SCAN supercell at one k-point, searched from several starting structures in PBEsol, corrected for its size, and set against HSE06's band edges", "program": "VASP 6.6.1, with our DFT code for the band edges and the permittivity, and pydefect 0.10.1 for the correction", "known_error": "Twenty-nine levels of Ti to Cu, nearly all in tetrahedral semiconductors, were 0.2 eV from measured ones on average, but both in gaps of over 3.5 eV were 0.8 too high; formation energies were 0.5 eV off for Schottky and Frenkel pairs, nearly all in halides, and a like calculation of neutral oxygen vacancies was 0.8 eV off."}, "notes": ["The band edges are HSE06's, by our DFT code, 1.0 eV apart. Aligned by the mean electrostatic potential, HSE06's valence-band top lies 0.16 eV below r²SCAN's, and its conduction-band bottom 0.02 eV above r²SCAN's, whose gap is 0.79 eV with the supercell's settings. These values leave out spin–orbit coupling, which narrows the ground state's gap by 0.07 eV. Unless it is said below, a deep level stays put while those edges move, so its depth changes by that edge's shift."], "caution": "Some of these results are doubtful; see the notes after them.", "values": {"stable_charges": null, "transition_levels": null, "formation_energy_with_fermi_level_at_valence_band_top_eV": null, "formation_energy_with_fermi_level_in_mid_gap_eV": null}, "structure": {"cell": {"a": 9.908}, "sites": [["Y", "12a", 0.375, 0, 0.25], ["Au", "12b", 0.875, 0, 0.25], ["Sb", "16c", 0.0867, 0.0867, 0.0867]], "relaxed_in": "r²SCAN", "starting_structure": "a measured one from the Crystallography Open Database"}, "ground_state": {"method": "r²SCAN", "program": "our DFT code", "energy_above_hull_meV_per_atom": 0, "magnetic_order": "none"}, "notes_on_the_results": {"notes": ["Charges from +1 to −3 were calculated, in a supercell of 60 atoms whose images lie 9.9 Å apart. There, at one mean-value k-point, away from Γ, VASP relaxed 27 defect structures with PBEsol, and then, with r²SCAN, the best at each charge that the defect held. A relaxation stops, often at its first step in the second functional, once it is predicted to gain under 4 meV more in the first or 8 meV in the second, and that gain is counted. One that runs out of steps may have up to 50 meV left. The size correction (after Kumagai and Oba) uses a static permittivity of 31.", "The defect's levels aren't settled, since at a charge of −1 a run didn't finish or didn't settle.", "The study goes on without counting those runs of the defect, so none of the numbers below is settled. As the Fermi level rises through the gap, the defect's charge goes from 0 to −2, then −3. (0/−2) lies 0.19 eV above the valence-band top and 0.78 eV below the conduction-band bottom. It takes more than one electron at once (negative U), and there the charge −1 lies 0.17 eV higher. (−2/−3) lies 0.61 eV above the valence-band top and 0.36 eV below the conduction-band bottom. At a charge of 0 the hole has a wide orbital made of the band's own states, so that hole's energy is counted from the valence-band top, and moves with it from r²SCAN to HSE06.", "At a charge of −2, with one unpaired electron and 52% of the atoms' spin on one Ni, it has 2 Sb at 2.38 to 2.44 Å, 2 Y at 2.77 to 2.80 Å and 3 Au at 2.82 to 2.89 Å, where Y had 4 Au at 3.03 Å and 8 Sb at 3.39 to 3.47 Å (of which 2 Au are now 4.02 to 5.63 Å away and 6 Sb are now 3.78 to 5.77 Å away), and lies 2.6 Å off the site. At a charge of 0, with one unpaired electron and 54% of the atoms' spin on one Ni, it has 3 Sb at 2.46 to 2.64 Å, 2 Au at 2.58 to 2.84 Å and 1 Y at 2.97 Å, where Y had 4 Au at 3.03 Å and 8 Sb at 3.39 to 3.47 Å (of which 2 Au are now 3.49 to 4.76 Å away and 5 Sb are now 3.98 to 4.89 Å away), and lies 1.8 Å off the site. At a charge of −3, it has 2 Sb at 2.37 to 2.44 Å, 2 Y at 2.72 Å and 3 Au at 2.83 to 2.88 Å, where Y had 4 Au at 3.03 Å and 8 Sb at 3.39 to 3.47 Å (of which 2 Au are now 4.11 to 5.72 Å away and 6 Sb are now 3.81 to 5.86 Å away), and lies 2.7 Å off the site.", "Formation energy, not settled: 2.21 eV with the Fermi level in mid-gap (2.80 eV at the valence-band top and 0.88 eV at the conduction-band bottom), under the conditions of growth that favour the defect most, with chemical potentials, counted from the elements at 0 K, of −0.44 eV for Ni and −2.97 eV for Y, in equilibrium with solid AuSb₂ from the Materials Project, solid NiSb from the Materials Project and solid Y₃Au₉Sb from OQMD.", "At a charge of −3 the defect can capture a hole from the valence-band top, which frees 0.61 eV. Its luminescence isn't settled, since its levels aren't, so these numbers are only for information. The atoms then move, by 1.8 amu^½ Å in mass-weighted distance, and give 0.10 eV to phonons, so the emission peaks at 0.51 eV. Of that relaxation, 0.03 eV is the correction for the cell's size, mostly for the ions' polarisation beyond it. The motion and its forces are only those within the cell. They relax too little within the cell for the phonons' energy to be told from noise, but by a classical estimate the band is 0.17 eV wide at half its height at 300 K. As it came, that energy is 14 meV, for a Huang–Rhys factor of 7.3, which is only for information. The two states' parabolas cross 0.66 eV up, which is the classical barrier to capture without light. Any error in HSE06's gap passes into these energies.", "At a charge of −1 at least one starting structure didn't settle, or rearranged the whole cell, and is left out. Where Ni has a partly filled d or f shell, its levels are less sure, since r²SCAN misplaces such a shell.", "These further numbers aren't settled. A state at a charge of +1 isn't counted, since a carrier is too loosely held for this method to be trusted on its energy. If it is counted, then by r²SCAN's own states, at +1, 0, −1, −2 and −3, (+1/0) lies 0.09 eV above the valence-band top. A carrier in a wide orbital is counted from its band edge there, and moves with it from r²SCAN to HSE06. The energy of so spread a hole depends on the cell. At its one k-point, the perfect crystal's highest filled level lies 0.10 eV below the valence-band top.", "At a charge of −2 and −3 it has moved so far that it is really an interstitial beside a vacancy. Only the nearest neighbours are listed, so longer bonds may be left out.", "The remaining notes are on the crystal's structure and ground state.", "Without spin–orbit coupling, a narrow gap in r²SCAN of a compound of Sb, Te, Hg or Tl can be too wide as well as too narrow."]}, "run_times": {"this_property": ["Our DFT code, r²SCAN single point (20 atoms, 3×3×3 k-mesh): 10 s on 4 vCPUs (AMD EPYC).", "Our DFT code, HSE06 single point with band energies (20 atoms, 32 k-points, bands at 1 k-point): 2.7 min on 16 vCPUs (AMD EPYC).", "Our DFT code, r²SCAN single point with band energies (20 atoms, 32 k-points, bands at 4 k-points): 15 s on 4 vCPUs (AMD EPYC).", "Our DFT code, r²SCAN DFPT Γ-point phonons, permittivity and Born charges with their ground state (20 atoms, 4×4×4 k-mesh, further k-points of its own for the field's response): 4.9 min on 16 vCPUs (AMD EPYC).", "pydefect, finite-size charge corrections, 28 runs: 2 to 3 s each on 4 vCPUs, summing to 78 s.", "Its runs, timed or not, include those on the perfect crystal, and any on an element, but not those behind its hull of competing phases."]}}